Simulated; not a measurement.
{"formula": "ScHf2Zr4Ti", "space_group": "P4/mmm", "property": "optical response and colour of a metal", "method": {"name": "r²SCAN", "program": "dft", "known_error": "In our tests on 21 metals, its reflectance near 633 nm missed the measured one by 4 percentage points in the median, but by 19 to 28 in copper, TiN and AuAl₂, and in an earlier test by 38 in VN."}, "notes": ["The spectrum is that of independent particles, without local fields or spin–orbit coupling. The free electrons' damping isn't calculated, but taken as 0.1 eV. The transitions between bands are smeared by 0.1 eV, and their lifetimes, which would smooth peaks and dips, are left out.", "A reflectance is a flat surface's at normal incidence, and the colour is that of its mirror reflection in daylight. They and ε are means over polarisations. The film is free-standing and has that mean ε, and the sunlight is AM1.5G. The sphere is far smaller than the wavelength, and a value for a range is a mean over photon energy.", "The lowest plasmon is taken as the first energy at which ε₁ rises through zero with an ε₂ under 2, or under 5 if that zero is sharp. The strongest peak of energy loss can lie far higher. Over 8 eV ε₁ often grazes zero, so the plasmon can be many eV wide, and another zero could have counted. Its energy hasn't been tested against measurement."], "structure": {"cell": {"a": 4.471, "c": 8.949}, "sites": [["Sc", "1a", 0, 0, 0], ["Hf", "1b", 0, 0, 0.5], ["Hf", "1c", 0.5, 0.5, 0], ["Zr", "4i", 0, 0.5, 0.2574], ["Ti", "1d", 0.5, 0.5, 0.5]], "relaxed_in": "r²SCAN", "starting_structure": "a calculated one from the Alexandria database"}, "values": {"unscreened_plasma_energy_of_free_electrons_eV": 4.27, "least_unscreened_plasma_energy_over_polarisations_eV": 4.16, "polarisation_of_plasmon_and_onset": "none, as they are those of the mean ε", "lowest_plasmon_eV": 8.04, "interband_onset_eV": null, "reflectance_percent": {"450 nm": 50, "550 nm": 53, "633 nm": 59, "650 nm": 60}, "permittivity_at_633_nm": {"ε1": -6.0, "ε2": 17}, "interband_ε2": {"0.5 eV": 64, "0.75 eV": 47, "1 eV": 39, "1.25 eV": 31, "1.5 eV": 26, "2 eV": 16, "3 eV": 13, "5 eV": 7.1}, "plasmonic_quality_−ε1/ε2_at_633_nm": 0.36, "colour_CIELAB": {"L*": 79, "a*": 2, "b*": 4, "C*": 5}, "sunlight_absorbed_by_an_opaque_piece_percent": 37, "daylight_through_a_10_nm_film_percent": 28, "width_of_hyperbolic_range_eV": 0.0, "absorption_of_a_small_sphere_in_water_um2_per_um3": {"400 to 700 nm": 17, "700 to 1350 nm": 4.7}, "mean_interband_ε2_from_800_to_2500_nm": 39}, "ground_state": {"method": "r²SCAN", "program": "dft", "energy_above_hull_meV_per_atom": 117, "magnetic_order": "none"}, "notes_on_the_results": {"notes": ["The free electrons' plasma energy is 4.27 eV (4.3 across c and 4.2 along c). With the transitions between bands, the lowest plasmon lies at 8.04 eV, where the mean ε₁ rises through zero and ε₂, with the free electrons' part, is 2.2. With such a loss a zero counts only if its width is under a fifth of its energy, and this one's width is 1.53 eV. By axis, the lowest plasmons are: none under 8 eV across c and 7.98 eV along c.", "The mean ε₂ of the transitions between bands is already over 1 at 0.3 eV, the lowest energy that is looked at, so no onset is given. A clear window, in which it stays under 1 just above the plasmon, is looked for only where the plasmon lies under 5 eV.", "The absorption of a small sphere of it in water has no strong, clear peak between 0.5 and 5 eV, but rises to 70 μm² per μm³ by 5 eV. The sphere's plasmon needs ε₁ near −3.5 and a small ε₂."]}, "run_times": {"this_property": ["r²SCAN single point with independent-particle optics (8 atoms, 384 k-points, 192-point k-mesh for the optics, 156 bands, k·p interpolation between the k-points): 1.9 min on 4 vCPUs (Intel Xeon)."]}}